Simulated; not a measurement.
{"formula": "RbNiAsF6", "space_group": "P3", "property": "Bader charges", "method": {"name": "r²SCAN+U (U = 2.4 eV on Ni), with Bader's analysis of the density", "program": "our DFT code", "known_error": "In our tests on over 100 crystals, our DFT code's and VASP's mean charges of an element differed by 0.01 e in the median, and by about 0.3 e at most, in perchlorates, where our DFT code's match a calculation with all the electrons."}, "notes": ["A Bader charge is not an oxidation state: in a salt it's usually smaller, and in an alloy it also counts how the atoms share the space.", "Our own script averages the atoms' charges, and gives any maximum of the density on a bond between two like atoms of a non-metal or metalloid to those atoms.", "The remaining notes are on the crystal's structure and ground state.", "In our tests on five chlorides and bromides, the gap in r²SCAN with a U was up to 1.5 eV too narrow. We have tested no fluoride, whose gap may be several eV too narrow.", "r²SCAN+U can choose the wrong magnetic order, or give one to a crystal that really has none."], "caution": "The crystal's structure or ground state is in some doubt; see the notes after the results.", "structure": {"cell": {"a": 5.518, "c": 5.814}, "sites": [["Rb", "1a", 0, 0, 0], ["Ni", "1b", "1/3", "2/3", 0.4817], ["As", "1c", "2/3", "1/3", 0.4969], ["F", "3d", 0.0461, 0.3465, 0.6473], ["F", "3d", 0.4348, 0.4, 0.2938]], "relaxed_in": "r²SCAN+U (U = 2.4 eV on Ni)", "starting_structure": "a calculated one from the Alexandria database"}, "values": {"mean_charges_e": {"Rb": 0.93, "Ni": 1.48, "As": 2.05, "F": -0.74}, "mean_basin_volumes_Å3": {"Rb": 27.0, "Ni": 9.4, "As": 12.7, "F": 15.4}}, "ground_state": {"method": "r²SCAN+U", "program": "our DFT code", "energy_above_hull_meV_per_atom": 135, "magnetic_order": "ferromagnetic", "kind_of_order_is_decided_in_this_method": false}, "notes_on_the_results": {"notes": ["The basins leave out 8% of the cell, where the density is under 0.001 electrons per bohr³.", "The remaining notes are on the crystal's structure and ground state.", "The crystal's relaxation began in space group P1 with 9 atoms in the primitive cell, and ended within 0.03 Å of the higher symmetry of space group P3.", "Started from a learned potential's guess instead, DFT relaxes the crystal into another form, with space group C2 and 16.80 Å³ per atom, which is 3 meV per atom lower.", "The magnetic order is undecided, since the lowest states are too close to rank with confidence.", "The gap depends on the order: in r²SCAN+U and on the same k-points, another state, with opposed spins and no net moment, has a gap that is 0.09 eV wider."]}, "run_times": {"this_property": ["Our DFT code, r²SCAN+U single point with Bader charges (9 atoms, 320 k-points, spin-polarised): 28 s on 16 vCPUs (AMD EPYC)."]}}